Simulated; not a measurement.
{"formula": "Au2SbTe", "space_group": "R3m", "property": "plasma frequency and Fermi velocity", "method": {"name": "r²SCAN", "program": "The DFT code and BoltzTraP2 26.3.1", "known_error": "In our tests on 28 metals, its plasma frequencies missed the measured ones by 13% in the median and were mostly too high, most of all in the magnets Fe and FeSn, at 1.7 and 2.6 times the measured."}, "notes": ["BoltzTraP2 interpolated the bands from 663 irreducible k-points. The sums over the Fermi surface are at 300 K, without spin–orbit coupling. The plasma frequency is Drude's, unscreened. All electrons are taken to have one mean free path λ, which isn't calculated. Correlations that make electrons heavier are left out."], "values": {"plasma_frequency_eV": 6.16, "rms_fermi_velocity_1e5_m_per_s": 9.53, "resistivity_times_mean_free_path_1e-16_ohm_m2": 13.2, "lowest_plasma_frequency_eV": 5.79, "highest_plasma_frequency_eV": 6.34, "resistivity_times_mean_free_path_along_best_axis_1e-16_ohm_m2": 12.7, "resistivity_times_mean_free_path_along_worst_axis_1e-16_ohm_m2": 14.4}, "structure": {"cell": {"a": 4.165, "c": 19.111}, "sites": [["Au", "3a", 0, 0, 0], ["Au", "3a", 0, 0, 0.2583], ["Sb", "3a", 0, 0, 0.5224], ["Te", "3a", 0, 0, 0.7426]], "relaxed_in": "r²SCAN", "starting_structure": "a calculated one from the Alexandria database"}, "ground_state": {"method": "r²SCAN", "program": "dft", "energy_above_hull_meV_per_atom": 76, "magnetic_order": "none"}, "notes_on_the_results": {"notes": ["The plasma frequency is 6.34 eV in the ab plane and 5.79 along c, with a root mean square of 6.16. On their own k-mesh, these sums have 0.38 states per eV and atom at the Fermi level.", "The resistivity times λ is 12.7 × 10⁻¹⁶ Ω m² in the ab plane and 14.4 along c, with a harmonic mean of 13.2."]}, "run_times": {"this_property": ["r²SCAN single point with band energies, 4 runs (4 atoms, 500 k-points): from 13 s (bands at 98 k-points) to 21 s (bands at 320 k-points) on 4 vCPUs, summing to 69 s.", "r²SCAN single point with band energies (4 atoms, 500 k-points, bands at 663 k-points): 12 s on 16 vCPUs (Intel Xeon).", "BoltzTraP2, band interpolation and Boltzmann transport, 3 runs (4 atoms, 5 bands): from 11 s (264 irreducible k-points) to 18 s (663 irreducible k-points) on 4 vCPUs (Intel Xeon), summing to 42 s.", "Together these used 11 vCPU-minutes."]}}